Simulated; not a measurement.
{"material": "amorphous SiO₂/largely crystalline HfO₂ with an oxide layer of Nb, at 3.6×10¹⁴ cations/cm²", "family": "thinner and thicker dipole layers between amorphous silica and largely crystalline hafnia", "design": {"dopant": "Nb", "codopant": null, "share": 50, "cations": 4}, "added_cations_1e14_per_cm2": {"Nb": 3.63}, "method": "Learned potentials made this structure. NEP89 quenched the two films, and PET-MAD relaxed them, and then, with every mass set to 25 u, melted the middle of the stack at 5000 K, held it at 3200 K for 4.5 ps, cooled it to 1400 K in 9 ps and then to 100 K, and relaxed it. r²SCAN at 500 eV (PAW, Γ point, dipole correction) then relaxed it for up to 12 steps, towards 0.12 eV/Å. Atoms tagged 0 stayed where the potentials put them, and those tagged 2 moved as one body. The undoped stacks' and crystalline oxides' values were calculated beforehand in the DFT code, with the same PAW files. A threshold shift is the vacuum step of a blank, which is the same stack with a layer of HfO₂, less this stack's. The blank's layer has as many cations as this one. What HSE06 adds to the blank is taken from a blank with eight. No cell was tested for whether bonds still join the silica to the hafnia.", "check_against_measurements": "At this dose the method failed its check. With La, Al and Y, mean shifts from the blank were 0.165 V off, where predicting no shift gives 0.166, though the three came out in the measured order. From the stack with no layer, which wasn't the check's zero, they were 0.05 V off. The measured values were interpolated or scaled from other doses, and the other elements and quantities are unchecked at this one. No measured shift was compared for Nb.", "limits": "There is no silicon channel, gate metal or fixed charge, and the layer was put at the interface by hand. The potentials have no explicit long-range electrostatics. PET-MAD's energies favour large dipoles more than r²SCAN's do, so it probably exaggerates differences between layers. The slab's free faces can set its gap. The melt's height is fixed by an assumed volume for each oxide, which the added thickness mostly repeats.", "note": "This is one small glass. Its step scatters from glass to glass by 0.6 to 1.2 V, depending on the layer, so only the mean of many is a prediction. A state's shares are as the DFT code divides it among the atoms, and another division would give other shares.", "zero_of_the_shifts": "The blank only adds HfO₂ to HfO₂, which should shift nothing, yet its vacuum step lies 0.21 ± 0.05 V from that of the stack with no layer, for an unknown cause. So the zero of these shifts is unsure by about that much, and those from the blank were mostly more negative than the measured ones.", "threshold_shift_of_all_cells_V": {"mean": -0.245, "standard_error": 0.067, "cells": 128, "mean_from_the_stack_with_no_layer": -0.032}, "r2SCAN": {"vacuum_step_hafnia_less_silica_eV": -0.922, "slab_gap_eV": 3.129, "highest_filled_state_shares": {"O": 0.95, "Si": 0.0, "Hf": 0.05, "Nb": 0.0}, "lowest_empty_state_shares": {"O": 0.3, "Si": 0.02, "Hf": 0.01, "Nb": 0.67}, "threshold_shift_V": -1.158, "largest_force_left_eV_per_angstrom": 0.06, "dopants": {"Nb": {"effective_coordination_number": 4.16, "oxygen_bond_angstrom": 1.891, "share_of_its_oxygens_on_Si": 0.5, "share_of_its_oxygens_on_Hf": 0.44}}, "Si_O_Si_bridges": 43, "oxygens_on_one_Si": 10, "O_O_bonds": 0}, "structure_from_the_learned_potentials": {"cell_angstrom": [10.5, 10.5, 28.0], "elements": "O O O O O Si O Si O O O O Si O Si O Si O Si O O O O Si O Si Si Si O Si O O O Si O Si Si O Si Si O O Si O O Si O Si O O O O O O O Si Si O O O O Si O O O O O O Si O O Si O Hf O O O O Hf Hf O O Hf O O Hf O O Hf O Hf O O O O O Hf O Hf O O O O O O O Hf O O O Hf Hf Hf O O Hf O Hf Hf O O O Hf Hf Hf O O O O O O Hf Hf Hf O O Hf O O O O O O Hf O O Nb Nb Nb O O O O O Nb O O O", "tags": "00010111010101100110000000010110111000000010110111001100010111111011110112222121121122112121222212112222122121122112121222111122211211121111121211111111111111", "positions_angstrom": [[1.98, 3.914, 7.888], [7.871, 2.614, 8.006], [5.545, 5.747, 6.51], [4.192, 7.6, 9.571], [4.013, 0.08, 5.93], [2.592, 2.244, 11.257], [3.519, 5.266, 10.318], [0.699, 4.459, 11.639], [9.98, 6.447, 5.128], [0.155, 2.344, 17.348], [4.756, 4.007, 8.278], [4.026, 9.844, 13.681], [0.583, 4.335, 8.618], [6.256, 8.813, 10.552], [2.903, 10.142, 12.466], [0.914, 9.46, 8.868], [7.845, 2.907, 6.391], [2.038, 3.615, 11.856], [2.049, 0.03, 9.52], [8.814, 4.104, 5.87], [8.344, 1.584, 5.556], [6.611, 7.559, 8.187], [1.002, 4.284, 5.474], [5.262, 9.753, 6.546], [1.362, 9.98, 6.354], [8.335, 0.04, 6.078], [10.143, 5.045, 5.969], [8.998, 1.215, 14.271], [5.351, 8.254, 5.922], [7.36, 5.013, 10.727], [1.626, 9.358, 13.152], [2.798, 0.661, 8.182], [10.081, 3.357, 12.001], [6.519, 7.583, 11.61], [4.919, 1.41, 15.234], [9.176, 7.733, 5.767], [5.084, 4.227, 6.708], [10.095, 8.07, 7.063], [2.203, 3.553, 6.3], [0.196, 9.522, 7.419], [6.27, 3.27, 6.14], [4.989, 9.603, 8.133], [3.887, 0.098, 15.155], [9.394, 0.018, 7.333], [8.28, 2.191, 10.559], [4.488, 4.058, 9.847], [2.123, 1.965, 5.995], [3.795, 6.743, 10.91], [8.122, 1.805, 13.064], [5.925, 4.375, 10.478], [6.756, 10.362, 6.417], [8.835, 9.25, 5.149], [2.621, 7.214, 11.918], [7.151, 7.62, 13.086], [10.26, 2.956, 8.79], [2.582, 0.539, 6.582], [6.294, 7.138, 6.64], [2.892, 9.815, 10.81], [7.734, 7.048, 5.959], [7.482, 6.597, 10.76], [8.415, 4.574, 9.599], [8.546, 2.907, 11.998], [7.764, 4.342, 12.174], [0.535, 5.701, 12.676], [1.563, 1.397, 10.293], [10.331, 5.324, 7.571], [3.914, 2.651, 10.399], [0.695, 4.994, 10.098], [8.727, 3.018, 9.252], [6.939, 2.442, 17.329], [3.7, 4.014, 5.892], [5.53, 8.421, 9.118], [7.133, 5.148, 17.251], [1.877, 7.364, 21.344], [5.374, 0.681, 22.872], [0.126, 0.994, 21.045], [5.374, 3.488, 22.81], [2.05, 4.912, 18.61], [8.878, 2.114, 21.339], [5.453, 1.028, 17.532], [8.45, 6.225, 15.318], [1.874, 0.681, 22.867], [3.703, 3.691, 18.724], [5.658, 6.848, 15.452], [5.378, 8.741, 22.818], [5.378, 7.365, 21.348], [3.61, 7.325, 17.342], [9.028, 10.184, 18.841], [3.628, 10.029, 22.443], [1.833, 7.626, 19.151], [0.128, 10.031, 22.441], [6.07, 4.369, 14.45], [3.626, 0.995, 21.052], [8.877, 5.928, 22.869], [5.372, 5.927, 22.872], [7.131, 8.773, 20.866], [1.777, 1.203, 17.378], [0.126, 6.247, 21.05], [8.737, 1.274, 17.441], [5.379, 7.63, 19.207], [1.875, 5.927, 22.865], [3.626, 6.248, 21.049], [1.873, 3.488, 22.804], [7.126, 6.249, 21.056], [0.126, 7.682, 17.168], [3.62, 3.517, 20.854], [0.124, 4.777, 22.434], [5.307, 10.119, 18.972], [0.126, 8.768, 20.863], [0.087, 5.162, 17.109], [0.172, 3.831, 18.711], [3.623, 4.778, 22.436], [5.375, 2.113, 21.343], [8.82, 2.417, 19.157], [5.333, 4.927, 19.066], [7.128, 10.031, 22.448], [5.308, 2.33, 19.214], [1.875, 2.113, 21.336], [7.207, 9.061, 18.754], [1.88, 8.739, 22.813], [8.875, 3.489, 22.808], [0.122, 3.519, 20.851], [1.733, 6.435, 17.254], [5.489, 6.366, 17.526], [0.139, 8.971, 18.711], [2.11, 6.59, 15.069], [7.125, 3.522, 20.857], [7.127, 0.998, 21.058], [8.878, 8.74, 22.821], [3.591, 2.216, 17.212], [8.92, 10.094, 14.551], [7.125, 4.778, 22.44], [7.11, 3.82, 18.787], [3.684, 8.84, 18.691], [8.97, 7.643, 19.186], [8.881, 0.682, 22.869], [8.856, 6.319, 17.45], [1.917, 2.393, 19.186], [8.914, 4.921, 18.98], [7.182, 7.651, 17.393], [0.012, 8.082, 14.337], [3.635, 8.771, 20.862], [8.711, 2.013, 15.585], [8.878, 7.367, 21.349], [3.274, 3.704, 14.324], [1.983, 10.118, 18.576], [1.425, 7.16, 13.495], [0.339, 9.939, 14.781], [6.912, 6.158, 14.396], [4.273, 4.655, 16.805], [2.93, 1.261, 12.497], [7.152, 10.449, 17.223], [4.264, 9.942, 16.624], [0.121, 1.136, 13.911], [4.632, 3.453, 15.31], [5.114, 6.797, 11.867], [2.272, 0.397, 15.414], [0.115, 10.352, 16.692]]}, "structure_after_r2SCAN": {"cell_angstrom": [10.5, 10.5, 28.0], "elements": "O O O O O Si O Si O O O O Si O Si O Si O Si O O O O Si O Si Si Si O Si O O O Si O Si Si O Si Si O O Si O O Si O Si O O O O O O O Si Si O O O O Si O O O O O O Si O O Si O Hf O O O O Hf Hf O O Hf O O Hf O O Hf O Hf O O O O O Hf O Hf O O O O O O O Hf O O O Hf Hf Hf O O Hf O Hf Hf O O O Hf Hf Hf O O O O O O Hf Hf Hf O O Hf O O O O O O Hf O O Nb Nb Nb O O O O O Nb O O O", "tags": "00010111010101100110000000010110111000000010110111001100010111111011110112222121121122112121222212112222122121122112121222111122211211121111121211111111111111", "positions_angstrom": [[1.98, 3.914, 7.888], [7.871, 2.614, 8.006], [5.545, 5.747, 6.51], [4.227, 7.546, 9.522], [4.013, 0.08, 5.93], [2.606, 2.202, 11.229], [3.572, 5.219, 10.337], [0.731, 4.429, 11.625], [9.98, 6.447, 5.128], [0.43, 2.412, 17.135], [4.756, 4.007, 8.278], [4.201, 9.786, 13.506], [0.583, 4.335, 8.618], [6.238, 8.855, 10.528], [3.031, 10.104, 12.359], [0.914, 9.46, 8.868], [7.845, 2.907, 6.391], [2.056, 3.566, 11.835], [2.06, 0.012, 9.502], [8.814, 4.104, 5.87], [8.344, 1.584, 5.556], [6.611, 7.559, 8.187], [1.002, 4.284, 5.474], [5.262, 9.753, 6.546], [1.362, 9.98, 6.354], [8.335, 0.04, 6.078], [10.143, 5.045, 5.969], [9.165, 1.265, 14.127], [5.351, 8.254, 5.922], [7.353, 5.02, 10.663], [1.757, 9.333, 13.052], [2.798, 0.661, 8.182], [10.096, 3.341, 11.961], [6.528, 7.608, 11.552], [5.099, 1.398, 14.985], [9.176, 7.733, 5.767], [5.084, 4.227, 6.708], [10.095, 8.07, 7.063], [2.203, 3.553, 6.3], [0.196, 9.522, 7.419], [6.27, 3.27, 6.14], [4.989, 9.603, 8.133], [4.074, 0.092, 14.954], [9.394, 0.018, 7.333], [8.247, 2.237, 10.542], [4.515, 4.007, 9.848], [2.123, 1.965, 5.995], [3.831, 6.715, 10.871], [8.144, 1.825, 13.019], [5.957, 4.273, 10.496], [6.756, 10.362, 6.417], [8.835, 9.25, 5.149], [2.61, 7.216, 11.782], [7.285, 7.614, 12.955], [10.26, 2.956, 8.79], [2.582, 0.539, 6.582], [6.294, 7.138, 6.64], [2.98, 9.798, 10.713], [7.734, 7.048, 5.959], [7.387, 6.6, 10.62], [8.416, 4.599, 9.538], [8.55, 2.949, 11.972], [7.833, 4.431, 12.128], [0.583, 5.657, 12.666], [1.548, 1.347, 10.303], [10.331, 5.324, 7.571], [3.91, 2.599, 10.344], [0.717, 4.989, 10.091], [8.727, 3.036, 9.237], [7.178, 2.491, 17.071], [3.7, 4.014, 5.892], [5.534, 8.422, 9.103], [7.356, 5.194, 17.011], [2.14, 7.437, 21.087], [5.637, 0.754, 22.614], [0.389, 1.067, 20.788], [5.636, 3.561, 22.552], [2.283, 4.97, 18.42], [9.14, 2.187, 21.082], [5.708, 1.074, 17.287], [8.665, 6.178, 15.076], [2.137, 0.754, 22.609], [3.947, 3.761, 18.485], [5.864, 6.835, 15.242], [5.641, 8.814, 22.56], [5.641, 7.438, 21.091], [3.855, 7.383, 17.125], [9.26, 10.251, 18.62], [3.89, 10.102, 22.186], [2.07, 7.69, 18.903], [0.391, 10.104, 22.184], [6.156, 4.35, 14.259], [3.889, 1.068, 20.794], [9.14, 6.001, 22.612], [5.635, 6.0, 22.614], [7.394, 8.846, 20.609], [2.025, 1.261, 17.164], [0.389, 6.32, 20.792], [8.989, 1.337, 17.212], [5.647, 7.71, 18.951], [2.138, 6.0, 22.607], [3.889, 6.321, 20.792], [2.136, 3.561, 22.547], [7.389, 6.322, 20.799], [0.374, 7.759, 16.919], [3.883, 3.59, 20.597], [0.387, 4.85, 22.176], [5.559, 10.191, 18.731], [0.389, 8.841, 20.606], [0.344, 5.23, 16.877], [0.418, 3.906, 18.468], [3.885, 4.851, 22.178], [5.638, 2.186, 21.085], [9.071, 2.484, 18.906], [5.578, 4.993, 18.839], [7.391, 10.104, 22.19], [5.557, 2.395, 18.949], [2.138, 2.186, 21.078], [7.456, 9.111, 18.498], [2.143, 8.812, 22.556], [9.138, 3.562, 22.55], [0.384, 3.592, 20.593], [1.978, 6.501, 17.075], [5.723, 6.42, 17.299], [0.372, 9.041, 18.469], [2.272, 6.676, 14.906], [7.387, 3.595, 20.599], [7.39, 1.072, 20.8], [9.141, 8.813, 22.564], [3.841, 2.284, 16.944], [9.048, 10.178, 14.533], [7.388, 4.851, 22.183], [7.346, 3.872, 18.53], [3.936, 8.914, 18.442], [9.216, 7.708, 18.927], [9.144, 0.755, 22.611], [9.094, 6.366, 17.184], [2.2, 2.442, 18.937], [9.151, 4.982, 18.714], [7.43, 7.704, 17.131], [0.064, 8.13, 14.188], [3.898, 8.844, 20.604], [9.066, 2.173, 15.399], [9.141, 7.44, 21.092], [3.341, 3.673, 14.204], [2.231, 10.177, 18.348], [1.468, 7.171, 13.378], [0.482, 9.961, 14.627], [7.096, 6.091, 14.205], [4.444, 4.724, 16.603], [3.021, 1.217, 12.436], [7.4, 10.506, 16.977], [4.46, 9.965, 16.429], [0.245, 1.084, 13.632], [4.735, 3.441, 15.141], [5.124, 6.831, 11.861], [2.46, 0.402, 15.204], [0.334, 10.432, 16.531]]}, "run_times": ["melt and quench of 2 cells with the learned potential PET-MAD, 64 runs (158 atoms): 1,985 to 5,702 s each on 4 vCPUs (AMD EPYC, Intel Xeon).", "r²SCAN relaxation, 128 runs (158 atoms): 85 to 743 s each on 16 vCPUs (AMD EPYC, Intel Xeon).", "HSE06 single point, 4 runs (158 atoms): 402 to 542 s each on 16 vCPUs (AMD EPYC)."]}